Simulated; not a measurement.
{"formula": "Ti2O3", "space_group": "R-3c", "property": "magnetic ground state among collinear orders", "method": {"name": "r²SCAN", "program": "dft", "known_error": "On oxides and halides that come out as metals without a U in our tests, it told rightly whether a magnet has a net moment or is an antiferromagnet in 25 of 44, and gave moments to 32 of 38 that have no magnetic order."}, "caution": "Some of these results are doubtful; see the notes after them.", "structure": {"cell": {"a": 5.097, "c": 13.752}, "sites": [["Ti", "12c", 0, 0, 0.1559], ["O", "18e", 0.3145, 0, 0.25]], "relaxed_in": "r²SCAN", "starting_structure": "a measured one from the Crystallography Open Database"}, "values": {"magnetic_order": "none", "kind_of_order_is_decided_in_this_method": true, "net_moment_μB_per_formula_unit": 0.0}, "measured": ["Measurements find no magnetic order, down to 4.2 K, from the magnetic susceptibility, on a single crystal (Carr and Foner, Journal of Applied Physics, 1960)."], "ground_state": {"method": "r²SCAN", "program": "dft", "energy_above_hull_meV_per_atom": 0}, "notes_on_the_results": {"notes": ["In r²SCAN+U the crystal comes out antiferromagnetic instead.", "No lower state came from starting with parallel or opposed spins."]}}